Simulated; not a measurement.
{"material": "amorphous Ta₅₀Ti₃₀Bi₂₀ oxide", "nominal_atomic_percent": {"Bi": 6.35, "O": 68.25, "Ta": 15.87, "Ti": 9.52}, "how_its_cells_were_made": "The learned potential PET-MAD-S 1.6 cooled 6 melts of about 99 atoms (starting temperature 4100 to 4400 K) at 90 to 96 K/ps, with its pressure corrected to DFT's, to 45% of their starting temperature, and then to 300 K in a few ps. VASP, in r²SCAN+rVV10 without spin, then relaxed each glass's atoms and volume at 0 K. Springs kept the hot anions from pairing. So fast a quench leaves more disorder than a real glass has, and the composition may really crystallise or unmix.", "cell": "Number 3 of 6. One cell's values scatter about the glass's.", "atoms_in_the_cell": {"Bi": 7, "O": 66, "Ta": 15, "Ti": 9}, "structure": {"method": "A learned potential's quench, last relaxed in r²SCAN+rVV10 by our DFT code.", "cubic_cell_side_angstrom": 10.983, "positions_angstrom": {"Bi": [[4.3, 10.5, 4.44], [4.96, 3.54, 4.12], [9.39, 5.92, 5.17], [7.87, 5.98, 1.79], [4.88, 3.91, 0.32], [7.98, 10.78, 2.61], [5.32, 6.95, 9.57]], "O": [[5.72, 8.47, 5.97], [7.92, 5.38, 7.07], [2.41, 7.9, 10.04], [1.42, 1.93, 0.24], [3.57, 2.65, 1.74], [4.77, 0.07, 1.26], [8.6, 8.26, 6.02], [3.84, 1.65, 4.5], [0.25, 4.72, 6.68], [10.65, 10.78, 1.52], [0.14, 5.54, 3.72], [7.43, 7.18, 10.42], [10.4, 3.42, 10.94], [2.76, 6.01, 2.66], [9.39, 1.22, 10.52], [2.26, 0.46, 2.74], [6.14, 3.3, 6.07], [9.27, 0.79, 4.05], [9.73, 8.92, 10.8], [7.03, 10.17, 4.35], [7.91, 4.19, 0.22], [2.53, 0.45, 8.15], [4.46, 2.57, 7.75], [3.81, 8.67, 7.56], [10.6, 10.24, 5.87], [4.74, 5.84, 4.85], [7.13, 2.86, 8.45], [1.2, 8.12, 1.62], [3.93, 7.93, 1.53], [5.18, 0.12, 6.36], [1.14, 1.62, 5.52], [3.05, 3.67, 10.02], [6.81, 1.76, 10.81], [1.26, 2.91, 8.51], [0.67, 2.77, 2.68], [0.96, 5.5, 9.29], [1.42, 5.11, 0.86], [1.01, 9.44, 7.9], [2.56, 6.45, 6.99], [3.93, 5.83, 0.02], [2.28, 10.49, 10.79], [8.65, 4.53, 3.32], [3.53, 7.97, 4.51], [10.31, 7.31, 8.37], [9.14, 9.06, 2.92], [7.77, 0.87, 6.5], [10.56, 1.17, 7.42], [2.51, 10.33, 5.56], [5.95, 4.92, 9.43], [2.5, 3.8, 4.18], [9.02, 9.7, 8.33], [7.09, 9.95, 10.89], [7.92, 6.85, 3.98], [6.66, 8.65, 8.41], [4.09, 1.45, 10.25], [5.41, 5.3, 2.33], [9.54, 3.48, 8.56], [6.16, 0.38, 8.59], [9.8, 6.84, 1.52], [5.22, 6.1, 7.37], [5.98, 8.06, 3.2], [9.5, 2.79, 5.59], [9.11, 2.19, 2.0], [6.88, 2.28, 3.65], [0.13, 7.36, 6.0], [4.51, 9.87, 9.53]], "Ta": [[10.38, 8.6, 1.54], [4.1, 7.22, 6.17], [3.01, 0.92, 1.08], [10.12, 8.77, 7.09], [2.52, 6.99, 0.74], [6.43, 4.54, 7.56], [1.39, 4.63, 2.85], [5.68, 0.28, 10.54], [10.61, 1.56, 0.96], [4.55, 6.88, 3.12], [8.11, 8.83, 9.8], [1.13, 3.93, 10.25], [8.39, 2.85, 10.08], [0.77, 6.28, 7.52], [8.65, 2.72, 3.76]], "Ti": [[6.19, 1.56, 7.14], [5.36, 9.71, 7.7], [1.35, 10.95, 6.69], [9.45, 0.81, 5.94], [2.56, 9.63, 9.26], [7.17, 8.41, 4.76], [2.01, 1.94, 4.02], [3.12, 2.15, 8.75], [10.69, 2.99, 7.34]]}}, "density": {"method": "The volume that VASP's r²SCAN+rVV10 gave after the learned potential's quench.", "known_error": "It was 4% from the measured density (root mean square) in 45 oxide glasses and dense films.", "g_per_cm3": 7.1}, "thermal_conductivity": {"method": "Calculated by the harmonic theory of Allen and Feldman, in r²SCAN+rVV10 without spin, by our plane-wave PAW DFT code. That relaxed the cell's atoms again at its volume, to 0.003 eV/Å, and found its force constants by perturbation theory, at 500 eV and Γ. They were interpolated to 4×4×4 wavevectors, with the long-ranged forces of the Born charges. A mode's diffusivity sums its couplings to the others by the heat flux, and we gave that sum's delta function a Gaussian's standard deviation of 1.1 meV, which is four spacings of the lower half of the modes. The modes have Bose–Einstein statistics, and the structure is frozen at every temperature. Anharmonicity, the long free paths of sound waves, any electrons' heat and a film's interfaces are left out.", "known_error": "It usually reads low, and it failed its check on films. For about 55 bulk oxide glasses at room temperature, it gave a median 0.8 of the measured value, and 0.65 to 1.1 for eight in ten. About a quarter of those were measured as diffusivities, which we multiplied by our own heat capacities. For 19 oxide and nitride films the median was 0.8 too, but that range was 0.5 to 1.6, and it predicted the changes between one laboratory's films no better than assuming none. In–Zn and In–Ga–Zn oxides read 0.45 to 0.75, and no oxide of Hf or Zr could be checked. Other temperatures are nearly unchecked, and the cold values can be much lower still, as Si₃N₄'s was at 100 K.", "at_300_k_w_per_m_k": 0.688, "along_x_y_and_z_at_300_k_w_per_m_k": [0.746, 0.698, 0.62], "by_temperature_w_per_m_k": {"100 K": 0.337, "150 K": 0.466, "200 K": 0.563, "250 K": 0.635, "300 K": 0.688, "400 K": 0.756, "500 K": 0.796, "600 K": 0.82}}, "dielectric_response": {"method": "Perturbation theory in r²SCAN+rVV10 by our DFT code, on a shifted 2×2×2 mesh, with the ions' part from the harmonic modes at Γ. One soft mode can dominate that part in a cell.", "known_error": "These weren't themselves checked against measurements. In 356 oxide cells both constants were a median 2% above those of a method in VASP, whose static constant erred by about 25% against measured oxides. That one was 1.6 to 1.8 times too high for five of nine films with much La or Zr, and only 0.4 to 0.6 of the four highest measured constants, those of Nb₂O₅, SrTa₂O₆, LaLuO₃ and a bismuth borate.", "electronic_dielectric_constant": 4.84, "static_dielectric_constant": 29.1, "mean_born_charges_e": {"Bi": 4.65, "O": -2.59, "Ta": 6.21, "Ti": 5.05}}, "run_times": ["r²SCAN+rVV10 relaxation, perturbation theory with a field and Allen–Feldman sums in our DFT code (97 atoms): 562 s on 16 vCPUs (AMD EPYC)."]}